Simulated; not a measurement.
{"formula": "Cr5B3", "space_group": "I4/mcm", "property": "an error bar on a formation energy", "method": {"name": "BEEF-vdW's ensemble, starting from the crystal as relaxed in r²SCAN", "program": "VASP 6.6.1", "settings": {"compare": "elements"}, "run_in": "BEEF-vdW", "as_run": ["Energies in BEEF-vdW, by VASP. Each spread is one standard deviation over its ensemble of functionals, with the structures and densities held.", "The crystal was relaxed again in BEEF-vdW, without spin, as its ground state had no moments, and its volume grew by 2.1%."], "by_quantity": ["formation energy: BEEF-vdW, with its ensemble's spread"], "in_general": "The crystal, its elements and competing phases are relaxed in BEEF-vdW, which has an ensemble of variants (Wellendorff et al., 2012). All variants are GGAs with the same dispersion, so their spread misses shared errors. Of our 124 nonmagnetic compounds, 65% had a measured enthalpy within one spread. BEEF-vdW's formation enthalpies averaged 0.18 eV per atom too shallow for insulators, 0.12 for carbides, nitrides and borides, and about right for intermetallics. VASP gives the energies, their parts, forces and stresses, and ASE makes the ensemble's members from the parts. Our own scripts step the structures to their minima, take differences between phases, and work out the members' spread and shares."}, "notes": ["Energies in BEEF-vdW, by VASP. Each spread is one standard deviation over its ensemble of functionals, with the structures and densities held.", "It wasn't set against any competing phase."], "values": {"formation_energy_in_BEEF-vdW_in_eV_per_atom": -0.401, "spread_of_the_formation_energy_over_BEEF-vdW's_ensemble_in_eV_per_atom": 0.107}, "structure": {"cell": {"a": 5.41, "c": 9.862}, "sites": [["Cr", "4c", 0, 0, 0], ["Cr", "16l", 0.1714, 0.6714, 0.1459], ["B", "4a", 0, 0, 0.25], ["B", "8h", 0.3819, 0.8819, 0]], "relaxed_in": "r²SCAN", "starting_structure": "a calculated one from the Materials Project"}, "notes_on_the_results": {"notes": ["The crystal was relaxed again in BEEF-vdW, without spin, as its ground state had no moments, and its volume grew by 2.1%.", "Formation energy: −0.401 eV per atom, with a spread of 0.107, from antiferromagnetic bcc Cr (space group Im-3m) and α-rhombohedral B (space group R-3m)."], "on_the_method": {"uncertainty_of_the_calculation": {"formation energy": "0.11 eV per atom"}}}, "run_times": {"this_calculation": ["VASP, BEEF-vdW single point, 2 runs (16 atoms): 29 s (32 k-points, light settings) and 2.0 min (300 k-points) on 32 vCPUs.", "The learned potential PET-OMat, finite-difference Hessian to precondition DFT's relaxation, 2 runs (16 atoms): 8 to 11 s each on 4 vCPUs (AMD EPYC).", "VASP, BEEF-vdW relaxation, 2 runs (16 atoms): 4.1 min (300 k-points, 3 steps) and 4.7 min (147 k-points, 4 steps) on 32 vCPUs (AMD EPYC).", "VASP, BEEF-vdW single point with its error ensemble (16 atoms, 300 k-points): 83 s on 32 vCPUs (AMD EPYC).", "VASP, BEEF-vdW single point with its error ensemble, 2 runs: 36 s (12 atoms, 6×6×6 k-mesh) and 37 s (2 atoms, 4,394 k-points, spin-polarised) on 16 vCPUs (AMD EPYC).", "Together these used 7.1 vCPU-hours."]}}